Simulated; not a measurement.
{"formula": "Li2CeBiSe4", "space_group": "P2/m", "property": "electric field gradients and quadrupole couplings", "method": {"name": "r²SCAN", "program": "dft", "known_error": "In our tests on 74 crystals, none a known magnet or with a U, 83 quadrupole couplings lay typically 10% from the measured ones, but small ones can be far off, and in four salts with nearly degenerate d orbitals Fe's Mössbauer splittings were mostly 1.6 to 3 times too large."}, "notes": ["The gradients are for atoms at rest. Vzz is the tensor's principal value of largest size. A coupling is the size of eQVzz/h, for the isotope's tabulated quadrupole moment Q (Stone, IAEA, INDC(NDS)-0833, 2021, and for Bi arXiv:2503.19488). A site's number counts its element's sites in the structure's order. The gradients are calculated with harder PAW data than usual, which can change the gradients at elements other than Bi by about a tenth.", "Spin–orbit coupling is left out, which can move the gradients at and beside Ce and Bi. In our tests it moved some heavy elements' by next to nothing, and Bi's in Bi₂Se₃ by over half.", "The gradients are those of the magnetic state, whose order, uneven filling of the orbitals or slight distortion can give a site a gradient or an asymmetry that the structure's symmetry forbids. Where it makes a site's atoms differ, the largest is given. An NQR line leaves out the hyperfine field of that order, which would split it.", "The remaining notes are on the crystal's structure and ground state.", "r²SCAN leaves the 4f electron of trivalent Ce at the Fermi level, which can make an insulator a metal. A partly filled 4f shell has several states in r²SCAN, and a calculation can end in one that is up to 0.1 eV per atom above the lowest.", "The ground state leaves out spin–orbit coupling, which may narrow or close its gap.", "Beside the open 4f shell of trivalent Ce, Eu or Yb, the gap in r²SCAN usually opens at the 4f levels, and was 4 to 8 times too narrow in our tests on five oxides.", "r²SCAN can choose the wrong magnetic order, or give one to a crystal that really has none."], "caution": "The crystal's structure or ground state is in some doubt; see the notes after the results.", "values": {"sites": {"Li1": {"Vzz_1e21_V_per_m2": 0.015, "asymmetry": 0.26, "isotope": "7Li", "quadrupole_coupling_size_MHz": 0.015, "highest_NQR_line_MHz": 0.007}, "Li2": {"Vzz_1e21_V_per_m2": 0.019, "asymmetry": 0.39, "isotope": "7Li", "quadrupole_coupling_size_MHz": 0.018, "highest_NQR_line_MHz": 0.009}, "Ce": {"Vzz_1e21_V_per_m2": null}, "Bi": {"Vzz_1e21_V_per_m2": 2.21, "asymmetry": 0.03, "Vzz_axis": "at 51° to its shortest bond (to Se)", "isotope": "209Bi", "quadrupole_coupling_size_MHz": 22.6, "highest_NQR_line_MHz": 3.76}, "Se1": {"Vzz_1e21_V_per_m2": 15.1, "asymmetry": 0.01}, "Se2": {"Vzz_1e21_V_per_m2": -15.5, "asymmetry": 0.04}}}, "structure": {"cell": {"a": 6.998, "b": 4.188, "c": 7.242, "beta": 110.21}, "sites": [["Li", "1a", 0, 0, 0], ["Li", "1f", 0, 0.5, 0.5], ["Ce", "1e", 0.5, 0.5, 0], ["Bi", "1g", 0.5, 0, 0.5], ["Se", "2m", 0.24, 0, 0.7438], ["Se", "2n", 0.2384, 0.5, 0.2494]], "relaxed_in": "r²SCAN", "starting_structure": "a calculated one from the Alexandria database"}, "ground_state": {"method": "r²SCAN", "program": "dft", "energy_above_hull_meV_per_atom": null, "magnetic_order": "antiferromagnetic", "kind_of_order_is_decided_in_this_method": false}, "notes_on_the_results": {"notes": ["In 10²¹ V/m², Vzz comes out as +1.6 (asymmetry 0.75) at Ce. That isn't given as a value, since the f shell may be partly filled, and this calculation can't be relied on for which of its orbitals are filled.", "By Löwdin's projections, Bi's p orbital along the axis of Vzz holds 0.74 electrons, and the two across it 0.75 each on average. These counts move charge from anions to cations, so they compare only between sites with like neighbours, and to about 0.03 electron. In our tests an imbalance of under 0.2 electron followed the gradient poorly.", "The remaining notes are on the crystal's structure and ground state.", "The magnetic order is undecided, since the lowest states are too close to rank with confidence.", "The f electrons can settle in several states here, and a plain start needn't reach the lowest. So after a first relaxation and search of the magnetic orders, the DFT code searched for it, on coarse settings and with no symmetry imposed. The r²SCAN structure and order were then found again, starting from that search's orbitals. A lower state may still exist, as in a larger cell. The crystal isn't compared with competing phases, since their orbitals weren't searched in that way. The ground state wasn't run with spin–orbit coupling, since such a run can't be started from chosen orbitals here."]}, "run_times": {"this_property": ["r²SCAN single point with electric field gradients (16 atoms, 120 k-points, spin-polarised, 800 eV cutoff): 8.2 min on 16 vCPUs (Intel Xeon).", "r²SCAN single point (16 atoms, 120 k-points, spin-polarised): 20 min on 4 vCPUs (Intel Xeon).", "Together these used 3.6 vCPU-hours."]}}